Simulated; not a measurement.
{"material": "amorphous Al₀.₈Dy₀.₂O₁.₅ on GaN", "family": "amorphous insulators on GaN and silicon carbide", "design": {"channel": "GaN", "host": "Al", "guest": "Dy", "share": 0.2, "nitrogen": 0}, "what": "one cell of amorphous Al₀.₈Dy₀.₂O₁.₅", "formula": "Al37Dy9O69", "method": "Quenched from the melt with the learned potential PET-MAD, which also gave the vibrations, and relaxed with its cell in r²SCAN (our DFT code). The gap with vibrations is from one snapshot, so its difference from the gap at rest is noisy. A gap is at Γ. It passes over one filled level for every 20 anions, and up to as many empty ones that are spread over fewer than ten atoms. Our DFT code is version 0.2.0, and VASP is version 6.6.1, in our patched build r10. PET-MAD gives forces in two ways, as the gradient of its energy and by a quicker direct prediction, which needn't agree with it. This cell was quenched with the gradient, and the glasses in the method's own check against measurements with the direct forces. The optical permittivity is from r²SCAN in VASP.", "check_against_measurements": {"summary": "Barriers for holes were compared with 18 photoemission values from three groups, mostly of simple oxides on GaN. A change of insulator within one group's values was 0.63 eV off, against 1.03 eV for predicting no change, but among the metal oxides alone it was hardly better than predicting no change. Barriers for electrons failed the same check (1.6 eV off, no better than no change), and oxynitrides, the interface's own dipole and the other properties are unchecked.", "properties": {"barrier for holes": {"bar": "missed, with an error in a change of 0.63 eV, where 0.5 was allowed and predicting no change gives 1.03", "least_change_taken_as_resolved": "0.65 eV"}}, "failed": {"barrier for electrons": "an error in a change of 1.63 eV, against a bar of 0.50 and 1.60 for predicting no change"}}, "known_limit": "Against 12 measured cases on GaN and SiC, ten of this method's conduction edges were within about 0.8 eV, as often high as low. MgO's was about 3 eV too low, and that of an oxide of Al and Ti 1.5 eV too high. So a change in the barrier for electrons between insulators was no better than predicting none. Where our DFT code holds a lanthanide's 4f shell in the core, it uses pslibrary's PAW files with an added f projector. That projector was set by agreement with VASP, so a repeat in VASP isn't wholly independent.", "caveats": ["The learned potential treated Dy as Y. DFT has Dy with its 4f shell in the core, so the edges leave out any 4f levels.", "By our own rule, a cell is partly crystallised if its cations' strongest Bragg peak is over half a perfect crystal's. Glassy ones have 0.15 to 0.4 of it, and some lie between.", "The hybrid's gaps of these glasses can miss those of real films by about 2 eV either way. Silica's is 9.9 eV against a measured 8.9 (Afanas'ev and Stesmans, 2000), and MgO's barriers on GaN are 2.3 eV for holes and 0.1 for electrons, against a measured 1.2 and 2.8 (Supardan and colleagues, 2019)."], "quench_ps": 13.8, "partly_crystallised": false, "density_g_cm3": 4.369, "optical_permittivity_zz": 2.966, "gap_ev": {"r2scan": 4.472, "hse06": 5.526, "dielectric_dependent_pbe0": 7.131, "dielectric_dependent_pbe0_with_vibrations": 6.911}, "cations": {"Al": {"anions_around": 4.514, "median_bond_angstrom": 1.798}, "Dy": {"anions_around": 7.111, "median_bond_angstrom": 2.325}}, "largest_force_left_ev_angstrom": 0.036, "structure_from_learned_potential": {"lattice_angstrom": [[11.162, 0.0, 0.0], [0.0, 11.162, 0.0], [0.0, 0.0, 11.162]], "sites_fractional": [["Dy", 0.2652, 0.4998, 0.5583], ["Al", 0.8419, 0.9397, 0.1839], ["Al", 0.013, 0.9438, 0.6299], ["Al", 0.9952, 0.1524, 0.2885], ["Al", 0.6025, 0.0583, 0.8102], ["O", 0.2428, 0.5365, 0.992], ["O", 0.8935, 0.2666, 0.2622], ["O", 0.3298, 0.1783, 0.2604], ["Al", 0.6942, 0.5577, 0.2091], ["Dy", 0.2665, 0.1385, 0.4615], ["O", 0.4684, 0.1115, 0.4457], ["O", 0.0825, 0.7437, 0.3122], ["Al", 0.4698, 0.6205, 0.2499], ["O", 0.7916, 0.4317, 0.1478], ["O", 0.2234, 0.3653, 0.1893], ["O", 0.3191, 0.8828, 0.8404], ["O", 0.4982, 0.9794, 0.2681], ["O", 0.5526, 0.5355, 0.1387], ["O", 0.9674, 0.087, 0.6701], ["Al", 0.7184, 0.7578, 0.4032], ["O", 0.863, 0.8901, 0.6483], ["Al", 0.843, 0.7607, 0.7416], ["Al", 0.9534, 0.5643, 0.454], ["Al", 0.8647, 0.4157, 0.299], ["O", 0.7949, 0.6547, 0.1242], ["O", 0.5445, 0.1511, 0.1078], ["Dy", 0.7065, 0.7821, 0.9851], ["O", 0.1252, 0.7649, 0.9344], ["O", 0.9242, 0.2735, 0.9829], ["Al", 0.4368, 0.8643, 0.9382], ["O", 0.1255, 0.8974, 0.7235], ["Al", 0.3449, 0.4553, 0.9007], ["Al", 0.599, 0.8188, 0.6474], ["O", 0.4507, 0.5678, 0.5292], ["O", 0.3089, 0.4014, 0.7568], ["O", 0.869, 0.6974, 0.4708], ["O", 0.5677, 0.9662, 0.9349], ["Al", 0.8004, 0.0452, 0.6708], ["O", 0.3625, 0.7324, 0.2232], ["Al", 0.3655, 0.8886, 0.23], ["O", 0.4725, 0.5336, 0.8752], ["Al", 0.1885, 0.814, 0.4159], ["O", 0.8804, 0.8152, 0.8866], ["Al", 0.5647, 0.4728, 0.9902], ["Al", 0.9589, 0.8059, 0.3982], ["O", 0.637, 0.5227, 0.7173], ["O", 0.0514, 0.0133, 0.9451], ["O", 0.0798, 0.5763, 0.5413], ["O", 0.4024, 0.9262, 0.0802], ["Al", 0.2034, 0.2936, 0.7267], ["Al", 0.5288, 0.9689, 0.4294], ["O", 0.9544, 0.5549, 0.2894], ["O", 0.8411, 0.8082, 0.2928], ["O", 0.674, 0.3569, 0.953], ["O", 0.074, 0.1686, 0.421], ["O", 0.2421, 0.1568, 0.66], ["Al", 0.5542, 0.9892, 0.1051], ["Dy", 0.1974, 0.562, 0.1831], ["O", 0.2685, 0.7212, 0.513], ["O", 0.4958, 0.3216, 0.3065], ["O", 0.9531, 0.844, 0.1132], ["O", 0.6835, 0.5867, 0.9356], ["O", 0.65, 0.6999, 0.5387], ["O", 0.0589, 0.8891, 0.4873], ["O", 0.7411, 0.1296, 0.7932], ["Dy", 0.2082, 0.0566, 0.8331], ["O", 0.4748, 0.73, 0.7067], ["O", 0.3, 0.1585, 0.0032], ["Al", 0.4926, 0.1594, 0.285], ["Al", 0.9403, 0.6918, 0.1837], ["Al", 0.6021, 0.538, 0.5682], ["O", 0.6663, 0.1823, 0.3234], ["O", 0.3548, 0.5215, 0.3008], ["O", 0.1736, 0.6279, 0.7642], ["O", 0.6877, 0.7591, 0.7712], ["O", 0.4311, 0.3636, 0.003], ["O", 0.6225, 0.3766, 0.5432], ["Al", 0.6261, 0.3344, 0.3936], ["Al", 0.2332, 0.213, 0.1384], ["Al", 0.4165, 0.7197, 0.559], ["Al", 0.7588, 0.0728, 0.399], ["O", 0.9156, 0.6293, 0.719], ["O", 0.8892, 0.0304, 0.3156], ["O", 0.8572, 0.0734, 0.0907], ["Dy", 0.8488, 0.5064, 0.9803], ["O", 0.0228, 0.4808, 0.8644], ["O", 0.2691, 0.9309, 0.348], ["O", 0.5212, 0.7395, 0.9458], ["O", 0.0256, 0.6044, 0.0709], ["O", 0.6165, 0.6772, 0.3014], ["O", 0.7089, 0.4598, 0.34], ["O", 0.6846, 0.9301, 0.4204], ["Al", 0.9854, 0.3228, 0.8445], ["Al", 0.5723, 0.6394, 0.8142], ["Al", 0.9878, 0.132, 0.0267], ["Al", 0.1132, 0.6014, 0.9298], ["O", 0.631, 0.9731, 0.6778], ["O", 0.6909, 0.9166, 0.1343], ["O", 0.1189, 0.2399, 0.849], ["O", 0.9037, 0.4153, 0.4583], ["O", 0.096, 0.3852, 0.6551], ["O", 0.2826, 0.3378, 0.4524], ["O", 0.8708, 0.3341, 0.7375], ["Al", 0.4499, 0.2107, 0.9812], ["Al", 0.3411, 0.3614, 0.306], ["O", 0.7876, 0.136, 0.5371], ["O", 0.0871, 0.1483, 0.1546], ["Al", 0.0055, 0.8633, 0.9664], ["Dy", 0.7498, 0.241, 0.1038], ["Al", 0.2024, 0.783, 0.7947], ["Al", 0.0433, 0.5443, 0.6994], ["Dy", 0.6747, 0.327, 0.7484], ["Dy", 0.9561, 0.2594, 0.5635], ["O", 0.5062, 0.18, 0.8362], ["O", 0.4802, 0.8566, 0.5204]]}, "structure_after_r2scan": {"lattice_angstrom": [[11.303, 0.272, 0.197], [0.272, 10.874, -0.169], [0.197, -0.169, 11.036]], "sites_fractional": [["Dy", 0.2719, 0.5077, 0.5419], ["Al", 0.8391, 0.9392, 0.1726], ["Al", 0.0276, 0.9563, 0.6308], ["Al", 0.9991, 0.1528, 0.2981], ["Al", 0.5897, 0.0547, 0.8018], ["O", 0.2477, 0.5416, 0.9785], ["O", 0.895, 0.2737, 0.3329], ["O", 0.3246, 0.1734, 0.263], ["Al", 0.6921, 0.5649, 0.2139], ["Dy", 0.2647, 0.1207, 0.4638], ["O", 0.4703, 0.1196, 0.4523], ["O", 0.086, 0.7529, 0.304], ["Al", 0.4715, 0.6057, 0.2988], ["O", 0.7861, 0.4198, 0.1758], ["O", 0.2216, 0.368, 0.1905], ["O", 0.3145, 0.8639, 0.8444], ["O", 0.5065, 0.9808, 0.2591], ["O", 0.5511, 0.5313, 0.1537], ["O", 0.9905, 0.1118, 0.6752], ["Al", 0.7258, 0.7765, 0.398], ["O", 0.8771, 0.919, 0.6652], ["Al", 0.8458, 0.7712, 0.7216], ["Al", 0.9344, 0.6021, 0.4912], ["Al", 0.8446, 0.4307, 0.3343], ["O", 0.7931, 0.644, 0.1114], ["O", 0.5386, 0.1501, 0.1032], ["Dy", 0.7079, 0.769, 0.9716], ["O", 0.1157, 0.7506, 0.9229], ["O", 0.9281, 0.2796, 0.9737], ["Al", 0.4339, 0.8497, 0.9353], ["O", 0.1302, 0.8951, 0.7245], ["Al", 0.3512, 0.4505, 0.8857], ["Al", 0.5973, 0.8052, 0.6397], ["O", 0.4803, 0.5811, 0.4724], ["O", 0.3097, 0.3984, 0.7419], ["O", 0.8789, 0.758, 0.4776], ["O", 0.5533, 0.9583, 0.9241], ["Al", 0.8363, 0.081, 0.6869], ["O", 0.3686, 0.7212, 0.2479], ["Al", 0.3861, 0.8807, 0.2433], ["O", 0.4932, 0.4991, 0.8521], ["Al", 0.192, 0.8139, 0.4077], ["O", 0.8814, 0.7991, 0.8754], ["Al", 0.5587, 0.4701, 0.9983], ["Al", 0.9621, 0.8492, 0.3803], ["O", 0.6547, 0.5279, 0.6868], ["O", 0.0423, 0.0133, 0.9412], ["O", 0.0839, 0.5514, 0.5212], ["O", 0.4077, 0.9032, 0.085], ["Al", 0.2102, 0.2864, 0.7194], ["Al", 0.5472, 0.9917, 0.5007], ["O", 0.9114, 0.5755, 0.3127], ["O", 0.8376, 0.8114, 0.2783], ["O", 0.6696, 0.3469, 0.9709], ["O", 0.0811, 0.1653, 0.4255], ["O", 0.2533, 0.1385, 0.6636], ["Al", 0.5493, 0.9835, 0.0977], ["Dy", 0.2154, 0.5743, 0.1831], ["O", 0.2717, 0.7218, 0.5091], ["O", 0.4879, 0.3125, 0.3032], ["O", 0.9507, 0.8388, 0.1013], ["O", 0.6881, 0.5681, 0.9201], ["O", 0.672, 0.7004, 0.529], ["O", 0.0704, 0.9052, 0.4836], ["O", 0.7282, 0.1165, 0.7961], ["Dy", 0.2111, 0.0517, 0.838], ["O", 0.4778, 0.7125, 0.6894], ["O", 0.3026, 0.1506, 0.0061], ["Al", 0.4857, 0.1439, 0.2877], ["Al", 0.9288, 0.6857, 0.1866], ["Al", 0.6337, 0.5306, 0.5307], ["O", 0.6728, 0.1801, 0.3227], ["O", 0.3369, 0.512, 0.3228], ["O", 0.1827, 0.6186, 0.7328], ["O", 0.6909, 0.7673, 0.7609], ["O", 0.423, 0.3702, 0.0084], ["O", 0.6056, 0.3559, 0.551], ["Al", 0.6061, 0.3211, 0.3995], ["Al", 0.2296, 0.2111, 0.1412], ["Al", 0.4203, 0.7214, 0.5418], ["Al", 0.7695, 0.0814, 0.407], ["O", 0.9236, 0.6374, 0.6678], ["O", 0.9055, 0.0165, 0.3257], ["O", 0.8628, 0.0898, 0.1126], ["Dy", 0.8426, 0.4765, 0.9885], ["O", 0.0097, 0.4956, 0.8578], ["O", 0.2741, 0.9336, 0.3497], ["O", 0.5226, 0.7197, 0.9312], ["O", 0.0324, 0.5893, 0.0906], ["O", 0.6242, 0.6924, 0.3], ["O", 0.6791, 0.4661, 0.3665], ["O", 0.6906, 0.9464, 0.432], ["Al", 0.9929, 0.3209, 0.8231], ["Al", 0.5784, 0.6238, 0.7991], ["Al", 0.9863, 0.1409, 0.03], ["Al", 0.1033, 0.5906, 0.9434], ["O", 0.5803, 0.9733, 0.6604], ["O", 0.6976, 0.9259, 0.1093], ["O", 0.1317, 0.2454, 0.8542], ["O", 0.8613, 0.4593, 0.497], ["O", 0.0809, 0.3713, 0.6705], ["O", 0.277, 0.3254, 0.4622], ["O", 0.8585, 0.3261, 0.7429], ["Al", 0.445, 0.2119, 0.9837], ["Al", 0.3292, 0.3483, 0.3107], ["O", 0.7988, 0.1466, 0.5466], ["O", 0.0826, 0.157, 0.1568], ["Al", 0.9986, 0.8596, 0.9529], ["Dy", 0.7239, 0.2358, 0.1191], ["Al", 0.2031, 0.7695, 0.7873], ["Al", 0.0507, 0.5429, 0.6907], ["Dy", 0.6604, 0.3377, 0.7493], ["Dy", 0.9496, 0.283, 0.5464], ["O", 0.5003, 0.1875, 0.8342], ["O", 0.485, 0.8517, 0.5007]]}, "run_times": ["r²SCAN and HSE06 on the channel's crystal in our DFT code (4 atoms): 11 s on 16 vCPUs (Intel Xeon).", "melt and quench of the insulator on the channel with PET-MAD, 10 runs (302 atoms): 867 to 1,705 s each on 16 vCPUs (AMD EPYC, Intel Xeon).", "r²SCAN relaxation of the stack in our DFT code, 10 runs (392 atoms): 361 to 684 s each on 16 vCPUs (AMD EPYC, Intel Xeon).", "melt, quench and vibrations of the glass with PET-MAD, on its energy's gradient, 6 runs (115 atoms): 3,983 to 4,101 s each on 4 vCPUs (AMD EPYC).", "r²SCAN relaxation of the glass in our DFT code, 6 runs (115 atoms): 103 to 271 s each on 16 vCPUs (AMD EPYC, Intel Xeon).", "levels of the glass in our DFT code, once with HSE06 and twice with dielectric-dependent PBE0, 6 runs (115 atoms): 166 to 311 s each on 16 vCPUs (AMD EPYC, Intel Xeon)."]}